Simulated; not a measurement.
{"formula": "Ir2MnGa", "space_group": "Fm-3m", "property": "altermagnetism and spin splitting", "method": {"name": "r²SCAN", "program": "dft", "known_error": "Its classing of a given order agreed with a second analysis for all 137 antiferromagnets in our tests, so it is as sure as the calculated order and structure."}, "notes": ["In the calculated order, spins are opposed in half of the Mn–Mn pairs at 4.28 Å and in all at 6.05 Å. The real crystal's pattern can be another.", "The values leave out spin–orbit coupling.", "The remaining notes are on the crystal's structure and ground state.", "r²SCAN can give a metal moments that are too large, or that the real one lacks, and can choose the wrong order."], "caution": "The crystal's structure or ground state is in some doubt; see the notes after the results.", "structure": {"cell": {"a": 6.053}, "sites": [["Ir", "8c", 0.25, 0.25, 0.25], ["Mn", "4a", 0, 0, 0], ["Ga", "4b", 0.5, 0.5, 0.5]], "relaxed_in": "r²SCAN", "starting_structure": "a calculated one from the Materials Cloud three-dimensional crystals database, as copied in the data set Massive Atomic Diversity"}, "values": {"is_altermagnet": false, "largest_spin_moment_within_a_sphere_μB": 3.78}, "ground_state": {"method": "r²SCAN", "program": "dft", "energy_above_hull_meV_per_atom": 0, "magnetic_order": "antiferromagnetic"}, "notes_on_the_results": {"notes": ["It isn't an altermagnet, since a translation takes one spin's atoms to the other's, which makes the two spins' bands the same at every k-point. None of the orders that were searched is one.", "The remaining notes are on the crystal's structure and ground state.", "In its magnetic order, a distortion shifts atoms by up to 0.01 Å, which is averaged out in the structure that is given."]}}